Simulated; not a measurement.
{"material": "HfO2 with Sr on 3.12% of the cation sites and Ta on 6.25% of the cation sites, stress-free", "series": ["Fluorite oxides with 1 Sr on cation sites and 2 Ta on cation sites, in a cell of 32 formula units, stress-free: the host changes", "HfO2 with 1 X on cation sites and 2 Ta on cation sites, in a cell of 32 formula units, stress-free: the element X changes", "HfO2 with n Sr on cation sites and 2n Ta on cation sites, in a cell of 32 formula units, stress-free: the number n changes"], "method": "Plane-wave PAW DFT in our DFT code, with static nuclei, in a neutral periodic cell of 32 formula units, Hf29Ta2SrO64. Structures were searched with the learned potential PET-MAD, which also proposed the steps, and relaxed on r²SCAN+rVV10's forces at the k-point (¼, ¼, ¼). Values in r²SCAN, PBEsol and LDA are each relaxed again in that functional, on its own lattice, and HSE06's are single points on the r²SCAN+rVV10 structures. Energies, gaps and charges are taken on four k-points that include Γ, after a search for lower electronic states, which also tries spin in the main method, and in the others if the gap is narrow. A gap is between the last filled and the first empty level there, a defect's included. The smooth cutoff is centred at 570 eV, or 510 eV in HSE06. The cell's edges are free and its angles held. The polar phase's long axis is a, its polar and spacer layers alternate along b, and its polar axis is c. Space groups are those of the pure oxides. The starting state was tested for a plateau by relaxing its atoms further, towards 0.001 eV/Å, and then its cell if they moved, and any fall of over 0.5 meV per formula unit was kept. The reversed states and any minimum on a route weren't tested so. The cations are in one fixed quasi-random arrangement. Coordinations are Hoppe's effective ones, with their weighted bond lengths. The dopants' and vacancies' sites aren't searched again in the reversed state, so it can differ in energy. Uniform reversal is a climbing elastic band on which the rows of anions along c are held in step, as is the ions' net shift along a and b. The atoms are otherwise free. A barrier is its top over the starting state. That top wasn't tested for a second unstable direction, so a lower way may lie beside it. The polarisation is half the charge that a reversal moves along c, by Berry phases. Those phases, and the images' and the reversed state's energies, are at (¼, ¼, ¼). The steepest slope is the field along c at which the band's own path would run downhill throughout. Nothing is relaxed in a field, so it only estimates the intrinsic coercive field. Real films switch by nuclei and moving walls, at lower fields. The free path holds no atoms, and its barrier depends on the cell's size. It was searched with PET-MAD, on which its way between the saddles rests. The other methods have only the saddle that is highest in the main one.", "known_errors": ["The checks against measurements give mean differences, for r²SCAN+rVV10 unless another method is named. Our marks were set beforehand. A value's is in brackets, and changes between compositions or stresses have to be within 50% of their size, with 80% going the right way.", "The polarisation by the tetragonal route, against spontaneous ones inferred from Y-doped HfO2 films: 12% off on 3 values (mark 20%). This met our marks.", "That polarisation, against √3 times the remanent one of (111) HfO2 films with Ce, Y or Zr: 2.1 times as large on 5 values (mark 20%); the changes are 46% off; 2 of 2 go the right way. This missed our marks. A remanent value counts only the part of a film that is polar and switches.", "The steepest slope of a uniform reversal's energy against its polarisation, on the route where it's least, against the coercive fields along c of (111) HfO2 films with Ce, Y or Zr: 7.7 times as large on 5 values (mark 50%). This missed our marks. Films switch by nuclei and moving walls.", "Barriers have no measured values. Other dopants weren't checked, nor the effects of vacancies or strain.", "VASP's r²SCAN+rVV10 differs by 4% on 22 barriers (of 74 meV per formula unit on average).", "In undoped crystals, on 24 barriers (of 106 meV per formula unit on average), the differences from the RPA are 5% for r²SCAN+rVV10, 7% for r²SCAN, 5% for PBEsol, 9% for LDA and 12% for HSE06.", "The free path is searched twice, the second time harder, and the lower sound one is kept. ", "Our DFT code warns that the Berry phases' mesh is coarse, but 2×2×4 k-points changed 15 polarisations by 0.3% at most.", "Another quasi-random arrangement of the dopants changed 48 uniform barriers by 11% on average, and 37 meV per formula unit at most."], "doubts": ["Some of these results are doubtful; see the notes after them."], "starting_state": {"r²SCAN+rVV10": {"a_b_c_A": [5.24, 5.026, 5.055], "volume_per_cation_site_A3": 33.28, "by_element": {"Ta": {"coordination": 6.7, "bond_A": 2.049, "bader_charge_e": 3.04}, "Hf": {"coordination": 6.7, "bond_A": 2.131, "bader_charge_e": 2.73}, "Sr": {"coordination": 6.9, "bond_A": 2.376, "bader_charge_e": 1.59}, "O": {"coordination": 3.4, "bond_A": 2.125, "bader_charge_e": -1.36}}, "mean_anion_shifts_from_fluorite_A": {"tetragonal_along_a": 0.353, "polar_along_c": 0.288, "antipolar_along_c": 0.287}}, "gap_eV": {"r²SCAN+rVV10": 4.14, "HSE06": 5.29}}, "uniform_reversal": {"by the tetragonal structure": {"motion": "The threefold oxygens go back through their fluorite sites, and the same layers end polar.", "barrier_meV_per_formula_unit": {"r²SCAN+rVV10": 71.3, "r²SCAN": 69.2, "PBEsol": 66.6, "LDA": 66.0, "HSE06": 65.0}, "polarisation_uC_per_cm2": {"r²SCAN+rVV10": 53.9, "r²SCAN": 51.7, "PBEsol": 54.1, "LDA": 56.7}, "steepest_slope_as_a_field_there_and_back_MV_per_cm": {"r²SCAN+rVV10": [16.0, 16.0], "r²SCAN": [15.2, 14.7], "PBEsol": [16.3, 16.2], "LDA": [16.2, 16.6]}, "reversed_state's_energy_meV_per_formula_unit": {"r²SCAN+rVV10": -5.9, "r²SCAN": -5.9, "PBEsol": -5.4, "LDA": -5.5}, "r²SCAN+rVV10": {"band": "It began as a straight one by the undistorted tetragonal structure, since a band by way of the relaxed tetragonal minimum was higher.", "anions'_mean_travel_against_the_cations_A": 0.574, "effective_charge_of_an_anion_over_that_travel_e": -1.95, "images": {"charge_switched_uC_per_cm2": [0.0, 7.0, 13.8, 21.2, 29.4, 36.8, 52.5, 67.9, 77.2, 85.8, 93.6, 100.7, 107.8], "energy_meV_per_formula_unit": [0.0, 8.6, 29.1, 52.3, 68.0, 71.4, 67.8, 70.9, 66.1, 48.7, 24.0, 2.8, -5.9], "largest_force_left_eV_per_A": 0.03}}, "top": {"r²SCAN+rVV10": {"a_b_c_A": [5.22, 5.061, 5.058], "volume_per_cation_site_A3": 33.41, "by_element": {"Ta": {"coordination": 5.6, "bond_A": 2.0, "bader_charge_e": 3.03}, "Hf": {"coordination": 6.3, "bond_A": 2.125, "bader_charge_e": 2.74}, "Sr": {"coordination": 7.7, "bond_A": 2.416, "bader_charge_e": 1.59}, "O": {"coordination": 3.1, "bond_A": 2.12, "bader_charge_e": -1.36}}, "mean_anion_shifts_from_fluorite_A": {"tetragonal_along_a": 0.291, "polar_along_c": 0.084, "antipolar_along_c": 0.063}}, "gap_eV": {"r²SCAN+rVV10": 4.42, "HSE06": 5.58}}}, "with the layers changing roles": {"motion": "The spacer layers turn polar as the polar ones turn into spacers. Halfway is the Pbcn structure, or the tetragonal one where the antipolar shift vanishes.", "barrier_meV_per_formula_unit": {"r²SCAN+rVV10": 78.1, "r²SCAN": 51.4, "PBEsol": 75.5, "LDA": 120.2, "HSE06": 39.5}, "HSE06_along_the_band": {"about": "The r²SCAN+rVV10 top is image 4, where the start is 0. HSE06 was run on each inner image whose r²SCAN+rVV10 energy over the start is positive and exceeds 80% of HSE06's at that top, and its highest counts as its top. Its own path wasn't relaxed.", "energy_by_image_meV_per_formula_unit": {"2": 28.9, "3": 39.5, "4": 34.2, "5": 12.2, "6": -8.8, "7": 6.5, "8": 25.7, "9": 32.2, "10": 23.6}}, "another_way": "In r²SCAN+rVV10 this band keeps an antipolar shift halfway, as the Pbcn structure does. A second band to the same state, begun by the tetragonal structure, has a barrier of 71.4 meV per formula unit. So this route's other values aren't for the lowest way to that state.", "polarisation_uC_per_cm2": {"r²SCAN+rVV10": 53.9, "r²SCAN": 51.7, "PBEsol": 54.1, "LDA": 56.7}, "steepest_slope_as_a_field_there_and_back_MV_per_cm": {"r²SCAN+rVV10": [14.8, 13.4], "r²SCAN": [11.8, 17.3], "PBEsol": [14.5, 12.7], "LDA": [17.1, 16.8]}, "reversed_state's_energy_meV_per_formula_unit": {"r²SCAN+rVV10": -0.2, "r²SCAN": -0.5, "PBEsol": -0.2, "LDA": 0.1}, "antipolar_shift_near_halfway_A": {"r²SCAN+rVV10": 0.4, "r²SCAN": 0.4, "PBEsol": 0.4, "LDA": 0.34}, "r²SCAN+rVV10": {"anions'_mean_travel_against_the_cations_A": 0.574, "effective_charge_of_an_anion_over_that_travel_e": -1.95, "images": {"charge_switched_uC_per_cm2": [0.0, 10.2, 21.4, 31.5, 40.4, 49.2, 54.0, 59.1, 67.6, 76.5, 87.0, 97.9, 107.9], "energy_meV_per_formula_unit": [0.0, 15.3, 49.2, 71.8, 78.3, 71.2, 61.6, 67.8, 73.6, 66.9, 44.5, 14.5, -0.2], "largest_force_left_eV_per_A": 0.04}}, "top": {"r²SCAN+rVV10": {"a_b_c_A": [5.522, 4.996, 5.128], "volume_per_cation_site_A3": 35.37, "by_element": {"Ta": {"coordination": 6.0, "bond_A": 2.011, "bader_charge_e": 3.05}, "Hf": {"coordination": 5.8, "bond_A": 2.086, "bader_charge_e": 2.73}, "Sr": {"coordination": 6.5, "bond_A": 2.391, "bader_charge_e": 1.59}, "O": {"coordination": 2.9, "bond_A": 2.083, "bader_charge_e": -1.36}}, "mean_anion_shifts_from_fluorite_A": {"tetragonal_along_a": 0.481, "polar_along_c": 0.082, "antipolar_along_c": 0.315}}, "gap_eV": {"r²SCAN+rVV10": 4.61, "HSE06": 5.77}}}, "across the cation planes": {"motion": "The threefold oxygens go on through a plane of cations, by the Pbcm structure. That moves charge the opposite way to the other two routes.", "barrier_meV_per_formula_unit": {"r²SCAN+rVV10": 158.3, "r²SCAN": 170.4, "PBEsol": 157.6, "LDA": 154.8, "HSE06": 186.5}, "polarisation_uC_per_cm2": {"r²SCAN": 69.2, "PBEsol": 67.6, "LDA": 67.2}, "steepest_slope_as_a_field_there_and_back_MV_per_cm": {"r²SCAN+rVV10": [18.1, 18.8], "r²SCAN": [18.9, 20.0], "PBEsol": [18.9, 19.8], "LDA": [19.6, 20.2]}, "reversed_state's_energy_meV_per_formula_unit": {"r²SCAN+rVV10": -0.3, "r²SCAN": -0.5, "PBEsol": -0.2, "LDA": 0.0}, "r²SCAN+rVV10": {"anions'_mean_travel_against_the_cations_A": 0.69, "effective_charge_of_an_anion_over_that_travel_e": -2.04, "images": {"charge_switched_uC_per_cm2": [0.0, 8.0, 18.9, 32.9, 49.6, 68.4, 87.6, 104.4, 117.7, 127.8, 135.4], "energy_meV_per_formula_unit": [0.0, 10.4, 44.9, 96.2, 140.9, 158.4, 139.6, 93.9, 43.3, 10.0, -0.3], "largest_force_left_eV_per_A": 0.03}}, "top": {"r²SCAN+rVV10": {"a_b_c_A": [5.265, 4.962, 4.99], "volume_per_cation_site_A3": 32.59, "by_element": {"Ta": {"coordination": 5.8, "bond_A": 2.0, "bader_charge_e": 3.02}, "Hf": {"coordination": 6.3, "bond_A": 2.119, "bader_charge_e": 2.72}, "Sr": {"coordination": 6.8, "bond_A": 2.407, "bader_charge_e": 1.58}, "O": {"coordination": 3.0, "bond_A": 2.101, "bader_charge_e": -1.35}}, "mean_anion_shifts_from_fluorite_A": {"tetragonal_along_a": 0.368, "polar_along_c": 0.63, "antipolar_along_c": 0.63}}, "gap_eV": {"r²SCAN+rVV10": 4.2, "HSE06": 5.27}}}}, "easiest_uniform_route": {"r²SCAN+rVV10": "by the tetragonal structure or with the layers changing roles (within 2 meV)", "r²SCAN": "with the layers changing roles", "note": "r²SCAN+rVV10 counts the second band with the layers changing roles. The other methods have only the first bands."}, "lowest_free_path_found": {"search": "PET-MAD relaxed 14 paths, towards 3 reversed states. The one that was kept, by its r²SCAN+rVV10 top, began as the route across the cation planes, taken by single rows of oxygen. It has 4 high summits in PET-MAD, of which r²SCAN+rVV10 refined 1. No path began from the second, lower band with the layers changing roles, which might have led to a lower one.", "barrier_meV_per_formula_unit": {"r²SCAN+rVV10": 58.5, "PBEsol": 57.3, "LDA": 57.1}, "PET-MAD": {"deepest_well_on_the_way_under_both_polar_states_meV_per_formula_unit": 13}, "r²SCAN+rVV10": {"barrier_eV_per_cell": 1.87, "barrier_over_the_lowest_uniform_one": 0.82, "rows_of_oxygen_at_the_top": {"under a fifth of the way": 6, "on their way": 2, "over four fifths of the way": 0}}, "top": {"r²SCAN+rVV10": {"a_b_c_A": [5.233, 5.0, 5.053], "volume_per_cation_site_A3": 33.05, "by_element": {"Ta": {"coordination": 6.6, "bond_A": 2.045, "bader_charge_e": 3.04}, "Hf": {"coordination": 6.6, "bond_A": 2.129, "bader_charge_e": 2.73}, "Sr": {"coordination": 6.8, "bond_A": 2.373, "bader_charge_e": 1.59}, "O": {"coordination": 3.3, "bond_A": 2.122, "bader_charge_e": -1.35}}, "mean_anion_shifts_from_fluorite_A": {"tetragonal_along_a": 0.351, "polar_along_c": 0.45, "antipolar_along_c": 0.452}}, "gap_eV": {"r²SCAN+rVV10": 4.18, "HSE06": 5.34}}}, "changes": {"from": "HfO2, stress-free", "the barrier to uniform reversal by the tetragonal structure, in meV per formula unit": {"r²SCAN+rVV10": -14.3, "r²SCAN": -15.4, "PBEsol": -13.2, "LDA": -12.9, "HSE06": -15.2, "methods_agree_on_the_sign": "yes"}, "the barrier to uniform reversal with the layers changing roles, in meV per formula unit": {"r²SCAN+rVV10": -14.7, "r²SCAN": -14.1, "PBEsol": -14.8, "LDA": -14.4, "HSE06": -12.5, "methods_agree_on_the_sign": "yes"}, "the barrier to uniform reversal across the cation planes, in meV per formula unit": {"r²SCAN+rVV10": -9.4, "r²SCAN": -11.6, "PBEsol": -12.9, "LDA": -11.4, "HSE06": -13.6, "methods_agree_on_the_sign": "yes"}, "the barrier on the lowest free path found, in meV per formula unit": {"r²SCAN+rVV10": -2.4, "LDA": -2.6, "methods_agree_on_the_sign": "yes"}, "the polarisation that reverses by the tetragonal structure, in μC/cm²": {"r²SCAN+rVV10": 0.0, "r²SCAN": -0.5, "PBEsol": -0.3, "LDA": -0.2, "methods_agree_on_the_sign": "too close to tell"}, "the polarisation that reverses across the cation planes, in μC/cm²": {"r²SCAN+rVV10": -0.5, "r²SCAN": -0.1, "PBEsol": -0.1, "LDA": -0.2, "methods_agree_on_the_sign": "too close to tell"}}, "r²SCAN+rVV10_structure_at_the_top_by_the_tetragonal_structure": {"cell_A": [[10.44, 0.0, 0.0], [0.0, 10.122, 0.0], [0.0, 0.0, 10.115]], "fractional_positions": {"Ta": "0.0079 0.0026 0.0141; 0.5081 0.5102 0.5045", "Hf": "0.0012 0.9998 0.5154; 0.9982 0.2507 0.2695; 0.9890 0.2505 0.7663; 0.0075 0.5011 0.0161; 0.0015 0.5008 0.5145; 0.9938 0.7447 0.2612; 0.9974 0.7449 0.7637; 0.2486 0.0013 0.2669; 0.2485 0.9979 0.7631; 0.2547 0.2512 0.0170; 0.2468 0.2413 0.5148; 0.2450 0.4962 0.7662; 0.2555 0.7450 0.0135; 0.2471 0.7489 0.5123; 0.5084 0.0029 0.0096; 0.5080 0.0043 0.5110; 0.4968 0.2460 0.2589; 0.4865 0.2506 0.7586; 0.5045 0.4965 0.0175; 0.4919 0.7531 0.2622; 0.4915 0.7431 0.7618; 0.7492 0.9983 0.2634; 0.7412 0.0080 0.7604; 0.7520 0.2530 0.0121; 0.7522 0.2502 0.5099; 0.7510 0.4989 0.2626; 0.7425 0.5065 0.7648; 0.7483 0.7465 0.0159; 0.7570 0.7523 0.5136", "Sr": "0.2489 0.5009 0.2688", "O": "0.1560 0.1277 0.1381; 0.1014 0.1182 0.3885; 0.1434 0.1299 0.6454; 0.0926 0.1248 0.8943; 0.0928 0.3721 0.1444; 0.1337 0.3646 0.4172; 0.0804 0.3940 0.6674; 0.1549 0.3793 0.9055; 0.1302 0.6477 0.1314; 0.0960 0.6348 0.4003; 0.1517 0.6313 0.6433; 0.1006 0.6240 0.8858; 0.0831 0.8970 0.1529; 0.1532 0.8786 0.3979; 0.0941 0.8828 0.6515; 0.1609 0.8869 0.9074; 0.4055 0.1074 0.1452; 0.3524 0.1346 0.3850; 0.3952 0.1066 0.6410; 0.3475 0.1256 0.8890; 0.3687 0.3556 0.1369; 0.4142 0.3762 0.4112; 0.3272 0.3469 0.6597; 0.4041 0.3791 0.8906; 0.4040 0.6284 0.1294; 0.3728 0.6374 0.4068; 0.4062 0.5961 0.6450; 0.3484 0.6283 0.8821; 0.3365 0.8597 0.1568; 0.4024 0.8848 0.3958; 0.3403 0.8514 0.6573; 0.4110 0.8712 0.8998; 0.6542 0.1302 0.1414; 0.6050 0.1331 0.3912; 0.6439 0.1379 0.6406; 0.5981 0.1344 0.8886; 0.6050 0.3823 0.1525; 0.6545 0.3920 0.4087; 0.5785 0.3932 0.6480; 0.6542 0.3848 0.8997; 0.6483 0.6296 0.1438; 0.6052 0.6297 0.3903; 0.6476 0.6335 0.6374; 0.5999 0.6308 0.8915; 0.5934 0.8836 0.1491; 0.6543 0.8825 0.4002; 0.5915 0.8864 0.6522; 0.6647 0.8880 0.9028; 0.9088 0.1080 0.1393; 0.8518 0.1244 0.3878; 0.8943 0.1221 0.6395; 0.8484 0.1204 0.8925; 0.8461 0.3550 0.1559; 0.8964 0.3734 0.3980; 0.8338 0.3668 0.6533; 0.9015 0.3710 0.9029; 0.8933 0.6086 0.1437; 0.8513 0.6253 0.3902; 0.8968 0.6222 0.6412; 0.8498 0.6280 0.8884; 0.8399 0.8567 0.1553; 0.9027 0.8720 0.3997; 0.8440 0.8701 0.6541; 0.9196 0.8723 0.9096"}}, "notes_on_the_results": {"doubts": ["In LDA the band with the layers changing roles turns sharply at its highest image, which thus wasn't climbing when the band ended. So that barrier is only that image's height, and may be no saddle's."]}, "run_times": ["tighter r²SCAN+rVV10 relaxations of the phases in our DFT code, 15 runs (96 atoms): 73 to 118 s each on 8 vCPUs (AMD EPYC 9755).", "one route's r²SCAN+rVV10 relaxations and elastic bands in our DFT code, with starts and steps from PET-MAD, 5 runs (96 atoms): 679 to 1,444 s each on 8 vCPUs (AMD EPYC 9755).", "a search for paths with PET-MAD, and its r²SCAN+rVV10 saddles in our DFT code, 2 runs (96 atoms): 1,158 to 2,200 s each on 16 vCPUs (AMD EPYC 9755, Intel Xeon 6975P-C).", "r²SCAN+rVV10 single points in our DFT code, with a search for lower electronic states and Bader charges (96 atoms): 2,155 s on 8 vCPUs (AMD EPYC 9755).", "the phases, bands and saddle relaxed again in r²SCAN, in our DFT code, with steps from PET-MAD (96 atoms): 2,438 s on 8 vCPUs (AMD EPYC 9755).", "tighter r²SCAN relaxations of the phases in our DFT code (96 atoms): 383 s on 8 vCPUs (AMD EPYC 9755).", "r²SCAN single points in our DFT code, with a search for lower electronic states (96 atoms): 1,376 s on 8 vCPUs (AMD EPYC 9755).", "the phases, bands and saddle relaxed again in PBEsol, in our DFT code, with steps from PET-MAD (96 atoms): 1,774 s on 8 vCPUs (AMD EPYC 9755).", "tighter PBEsol relaxations of the phases in our DFT code (96 atoms): 288 s on 8 vCPUs (AMD EPYC 9755).", "PBEsol single points in our DFT code, with a search for lower electronic states (96 atoms): 270 s on 8 vCPUs (AMD EPYC 9755).", "the phases, bands and saddle relaxed again in LDA, in our DFT code, with steps from PET-MAD (96 atoms): 2,410 s on 8 vCPUs (AMD EPYC 9755).", "tighter LDA relaxations of the phases in our DFT code (96 atoms): 175 s on 8 vCPUs (AMD EPYC 9755).", "LDA single points in our DFT code, with a search for lower electronic states (96 atoms): 209 s on 8 vCPUs (AMD EPYC 9755).", "HSE06 single points in our DFT code, with a search for lower electronic states, 2 runs (96 atoms): 84 to 96 s each on one H100.", "r²SCAN+rVV10 single points in our DFT code, with a search for lower electronic states and Berry phases (96 atoms): 2,708 s on 8 vCPUs (AMD EPYC 9755).", "r²SCAN single points in our DFT code, with a search for lower electronic states and Berry phases (96 atoms): 2,661 s on 8 vCPUs (AMD EPYC 9755).", "PBEsol single points in our DFT code, with a search for lower electronic states and Berry phases (96 atoms): 768 s on 8 vCPUs (AMD EPYC 9755).", "LDA single points in our DFT code, with a search for lower electronic states and Berry phases (96 atoms): 815 s on 8 vCPUs (AMD EPYC 9755).", "r²SCAN+rVV10 single points in our DFT code, with a search for lower electronic states, 3 runs (96 atoms): 223 to 400 s each on 8 vCPUs (AMD EPYC 9755)."]}